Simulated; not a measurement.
{"formula": "Y2Mn2O7", "space_group": "Fd-3m", "property": "surface energy and band edges", "of": {"face": "(3 3 1)", "terminations": ["O, with O at 0.11 Å and Y3MnO4 at 0.39 Å beneath it as cut", "2 O, with O at 0.43 Å beneath it as cut"]}, "method": {"name": "r²SCAN+U (U = 1.7 eV on Mn) on a slab", "program": "dft"}, "notes": ["The cut parts a slightly buckled plane of atoms, and a face that ends in the whole plane can have very different values.", "The cut breaks 11.2 Y–O (2.15 to 2.44 Å) and 8.4 Mn–O (1.92 Å) bonds per nm², for the two new faces together.", "The slab's two sides differ, so its energy and stress are their means, and any pair of numbers is in the order of the terminations.", "With a U, the d or f electrons at a face may have several states, and no other was sought.", "The slab is bare and stoichiometric. A learned potential (PET-OMat) chose its cut and starting positions, from which r²SCAN+U relaxed it, with its middle held.", "The remaining notes are on the crystal's structure and ground state.", "In our tests on oxides, the gap in r²SCAN with a U missed measured ones by 0.5 eV on average, and was about as often too wide as too narrow.", "r²SCAN+U can choose the wrong magnetic order, or give one to a crystal that really has none."], "caution": "Some of these results are doubtful; see the notes after them.", "structure": {"origin_choice": 2, "cell": {"a": 9.915}, "sites": [["Y", "16c", 0, 0, 0], ["Mn", "16d", 0.5, 0.5, 0.5], ["O", "8a", 0.125, 0.125, 0.125], ["O", "48f", 0.4218, 0.125, 0.125]], "relaxed_in": "r²SCAN+U (U = 1.7 eV on Mn)", "starting_structure": "a measured one from the Crystallography Open Database", "slab": {"atoms": 176, "thickness_A": 18.2, "surface_cell": {"a": 7.01, "b": 15.68, "gamma": 77.1}}}, "values": {"mean_surface_energy_J_per_m2": null, "ionisation_energy_eV": null, "electron_affinity_eV": null}, "ground_state": {"method": "r²SCAN+U", "program": "dft", "energy_above_hull_meV_per_atom": 0, "magnetic_order": "ferromagnetic"}, "notes_on_the_results": {"notes": ["The slab, or the cell that it's set against, may not have kept the crystal's state of spins and orbitals, since the slab has under a quarter of that cell's gap. So its figures are unreliable, and none is given as a value."], "on_the_method": {"known_error": "None applies, since it gives no value."}}, "run_times": {"this_property": ["The learned potential PET-OMat, first guess at the structure, which DFT may not use (22 atoms): 8 s on 4 vCPUs (AMD EPYC).", "The learned potential PET-OMat, screening and relaxations of candidate slabs, 9 runs: from 11 s (at most 96 atoms) to 6.5 min (at most 200 atoms, 4 faces) on 16 vCPUs (AMD EPYC), summing to 19 min.", "r²SCAN+U single point, 22 runs (spin-polarised): from 24 s (22 atoms, 66 k-points) to 14 min (110 atoms, 32 k-points, cell with vacuum) on 16 vCPUs (AMD EPYC), summing to 1.8 h.", "r²SCAN+U single point, 4 runs (22 atoms, spin-polarised): from 23 s (45 k-points) to 2.5 min (768 k-points) on 4 vCPUs, summing to 4.2 min.", "r²SCAN+U single point, 7 runs (spin-polarised, cell with vacuum): from 7.5 min (198 atoms, 8 k-points) to 46 min (176 atoms, 32 k-points) on 32 vCPUs, summing to 2.9 h.", "r²SCAN+U single point, 2 runs (spin-polarised): 4 s (22 atoms, 136 k-points) and 11 s (132 atoms, 8 k-points, cell with vacuum) on one H100 GPU.", "r²SCAN+U relaxation in a fixed cell, 4 runs (spin-polarised, cell with vacuum): from 6.4 min (110 atoms, 9 k-points, 7 steps) to 16 min (176 atoms, 6 k-points, 8 steps) on 16 vCPUs (AMD EPYC), summing to 38 min.", "r²SCAN+U relaxation in a fixed cell, 4 runs (spin-polarised, cell with vacuum): from 6.1 min (110 atoms, 18 k-points, 6 steps) to 17 min (176 atoms, 18 k-points, 6 steps) on 32 vCPUs (AMD EPYC), summing to 46 min.", "r²SCAN+U relaxation in a fixed cell (132 atoms, 3 k-points, spin-polarised, cell with vacuum, 14 steps): 16 s on one H100 GPU.", "r²SCAN+U single point with band energies, 2 runs (spin-polarised, cell with vacuum): 14 min (198 atoms, 8 k-points, bands at 14 k-points) and 18 min (176 atoms, 32 k-points, bands at 15 k-points) on 32 vCPUs (AMD EPYC).", "r²SCAN+U single point with band energies (22 atoms, 3×3×3 k-mesh, bands at 1 k-point, spin-polarised): 12 s on 4 vCPUs (AMD EPYC).", "HSE06 single point with band energies (22 atoms, 3×3×3 k-mesh, bands at 1 k-point, spin-polarised): 34 s on 16 vCPUs (AMD EPYC).", "HSE06 single point, out of memory (110 atoms, 9 k-points, spin-polarised, cell with vacuum): 65 s on 16 vCPUs (AMD EPYC).", "r²SCAN+U single point with band energies, 2 runs (bands at 14 k-points, spin-polarised, cell with vacuum): 17 min (198 atoms, 8 k-points) and 18 min (176 atoms, 9 k-points) on 16 vCPUs (AMD EPYC).", "r²SCAN+U single point, 3 runs (spin-polarised, cell with vacuum): from 1.9 min (132 atoms, 3 k-points) to 9.9 min (198 atoms, 8 k-points) on 16 vCPUs (AMD EPYC), summing to 14 min.", "HSE06 single point, 2 runs (spin-polarised, cell with vacuum): 15 min (110 atoms, 4 k-points) and 17 min (132 atoms, 3 k-points) on 16 vCPUs (AMD EPYC).", "HSE06 single point (132 atoms, 3 k-points, spin-polarised, cell with vacuum): 15 min on 32 vCPUs (Intel Xeon).", "Together these used 209 vCPU-hours and 32 s of an H100.", "These runs were for 8 cuts of its faces together."]}}